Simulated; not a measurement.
{"formula": "Sc3InS6", "space_group": "R3", "property": "point defect", "of": {"defect": "Zr on Sc's site", "site": ["Sc", "3a", 0, 0, 0.1958]}, "method": {"name": "DD-RSH-CAM supercell at one k-point, with the atoms held where r²SCAN left them after a search in PBEsol, and corrected for its size", "program": "VASP 6.6.1, with our DFT code for the band gap and the permittivities, and pydefect 0.10.1 for the correction", "known_error": "Seventeen donors' levels were 0.19 eV from measured ones on average, but the six deeper than 0.1 eV were 0.4 off and the worst 1.7."}, "notes": ["Charges from +1 to −1 were calculated, in a supercell of 50 atoms whose images lie 9.5 Å apart. There, at one mean-value k-point, away from Γ, VASP relaxed twelve defect structures with PBEsol, and then, with r²SCAN, the best at each charge that the defect held. A relaxation stops, often at its first step in the second functional, once it is predicted to gain under 4 meV more in the first or 8 meV in the second, and that gain is counted. One that runs out of steps may have up to 50 meV left. The size correction (after Kumagai and Oba) uses a static permittivity of 20 to 23 by axis. Of three sites it is on the one that is lowest at a charge of +1, by 0.01 and 0.10 eV in PBEsol. Its other charges were started only there, and on another site its levels may differ.", "VASP then ran DD-RSH-CAM on three of the defect's structures and on the perfect cell, with the atoms held. Those are the states that were stable in r²SCAN or might become so, with any other spin that lay lowest in PBEsol but that neither of the two could hold, and the hybrid hasn't tested any other charge. The valence-band top is the perfect cell's highest level, moved by r²SCAN's step from its k-point to the true top, and the gap of 2.7 eV is DD-RSH-CAM's by our DFT code. DD-RSH-CAM's share of exact exchange falls from 100% at short range to 13% at long range, which is the inverse of the crystal's electronic permittivity, and is half way between at 0.4 Å.", "The remaining notes are on the crystal's structure and ground state.", "The gap in r²SCAN is typically 20 to 30% too narrow, by our tests."], "caution": "Some of these results are doubtful; see the notes after them.", "values": {"stable_charges": null, "transition_levels": null}, "structure": {"cell": {"a": 6.495, "c": 17.626}, "sites": [["Sc", "3a", 0, 0, 0], ["Sc", "3a", 0, 0, 0.1958], ["Sc", "3a", 0, 0, 0.5049], ["In", "3a", 0, 0, 0.7017], ["S", "9b", 0.0015, 0.69, 0.5972], ["S", "9b", 0.0107, 0.3102, 0.0975]], "relaxed_in": "r²SCAN", "starting_structure": "a calculated one from the Alexandria database"}, "ground_state": {"method": "r²SCAN", "program": "our DFT code", "energy_above_hull_meV_per_atom": 45, "magnetic_order": "none"}, "notes_on_the_results": {"notes": ["Its levels in DD-RSH-CAM aren't settled, since at a charge of −1 a carrier has a wide orbital, which in so small a cell gains up to 0.2 eV too much by exchange with itself.", "Counting from the valence-band top, the study from r²SCAN's energies, in HSE06's gap of 2.4 eV, has (+1/0) at 2.33 eV. That puts (+1/0) 0.07 eV below HSE06's conduction-band bottom.", "These further numbers aren't settled. By DD-RSH-CAM's own states, at +1, 0 and −1, (+1/0) lies 0.37 eV below the conduction-band bottom, and (0/−1) lies 0.10 eV below the conduction-band bottom. The energy of so spread an electron depends on the cell. At its one k-point, the perfect crystal's lowest empty level lies 0.28 eV above the conduction-band bottom, and the electron gains up to 0.24 eV by exchange with itself."]}, "run_times": {"this_property": ["Our DFT code, r²SCAN DFPT permittivity and Born charges with their ground state (10 atoms, 81 k-points, further k-points of its own for the field's response): 45 s on 4 vCPUs (Intel Xeon Platinum 8175M).", "Our DFT code, RPA@r²SCAN dielectric matrix at one q-point with its ground state (10 atoms, 4 k-points, 895 empty bands, 150 eV screening cutoff): 15 s on 16 vCPUs (AMD EPYC).", "Our DFT code, DD-RSH-CAM single point (10 atoms, 50 k-points): 46 s on 16 vCPUs (Intel Xeon).", "Our DFT code, DD-RSH-CAM's screened stand-in single point with band energies (10 atoms, 50 k-points, bands at 2 k-points): 58 s on 16 vCPUs (AMD EPYC).", "Our DFT code, r²SCAN single point (10 atoms, 50 k-points): 7 s on 4 vCPUs (Intel Xeon 6975P-C).", "Our DFT code, HSE06 single point with band energies (10 atoms, 50 k-points, bands at 2 k-points): 57 s on 16 vCPUs (AMD EPYC).", "Our DFT code, r²SCAN single point with band energies (10 atoms, 98 k-points, bands at 4 k-points): 12 s on 4 vCPUs (Intel Xeon Platinum 8259CL).", "Our DFT code, r²SCAN DFPT Γ-point phonons, permittivity and Born charges with their ground state (10 atoms, 81 k-points, further k-points of its own for the field's response): 5 s on one H100 GPU.", "pydefect, finite-size charge corrections, 14 runs: 2 s each on 4 vCPUs (AMD EPYC), summing to 28 s.", "Its runs, timed or not, include those on the perfect crystal, and the semilocal search for the defect's structures."]}}